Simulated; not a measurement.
{"formula": "Yb2Zn3Ge3", "space_group": "C2/m", "property": "Bader charges", "method": {"name": "r²SCAN, with Bader's analysis of the density", "program": "our DFT code", "known_error": "In our tests on over 100 crystals, our DFT code's and VASP's mean charges of an element differed by 0.01 e in the median, and by about 0.3 e at most, in perchlorates, where our DFT code's match a calculation with all the electrons."}, "notes": ["Sites are numbered by element in the order of the structure's list, and are given only where an element's atoms differ by 0.05 e or more.", "A Bader charge is not an oxidation state: in a salt it's usually smaller, and in an alloy it also counts how the atoms share the space.", "Our own script averages the atoms' charges, and gives any maximum of the density on a bond between two like atoms of a non-metal or metalloid to those atoms.", "Electrons between the atoms, as in an electride, count as an atom's unless the density has a maximum there.", "The values leave out spin–orbit coupling.", "The remaining notes are on the crystal's structure and ground state.", "r²SCAN binds trivalent Yb too weakly, by about 0.6 eV for each Yb atom beyond its usual error, and divalent YbCl₂ by 0.4, in our tests against measurement. It also puts Yb's filled 4f levels too high, which narrows the gap of a compound of divalent Yb or closes it."], "caution": "The crystal's structure or ground state is in some doubt; see the notes after the results.", "values": {"mean_charges_e": {"Yb": 1.4, "Zn": 0.11, "Ge": -1.05}, "charges_of_unlike_sites_e": {"Zn1": 0.2, "Zn2": 0.03, "Zn3": 0.11, "Ge1": -1.04, "Ge2": -0.98, "Ge3": -1.13}, "mean_basin_volumes_Å3": {"Yb": 16.3, "Zn": 15.9, "Ge": 24.4}}, "structure": {"cell": {"a": 15.644, "b": 4.259, "c": 11.404, "beta": 126.16}, "sites": [["Yb", "4i", 0.0666, 0, 0.4119], ["Yb", "4i", 0.2374, 0, 0.8316], ["Zn", "4i", 0.0774, 0, 0.1419], ["Zn", "4i", 0.2665, 0, 0.4], ["Zn", "4i", 0.4395, 0, 0.1719], ["Ge", "4i", 0.1205, 0, 0.9641], ["Ge", "4i", 0.3463, 0, 0.6793], ["Ge", "4i", 0.4146, 0, 0.3753]], "relaxed_in": "r²SCAN", "starting_structure": "a calculated one from the Materials Project"}, "ground_state": {"method": "r²SCAN", "program": "our DFT code", "energy_above_hull_meV_per_atom": 0, "magnetic_order": "none"}, "notes_on_the_results": {"notes": ["The remaining notes are on the crystal's structure and ground state.", "Spin–orbit coupling takes the ground state's density of states at the Fermi level from 0.55 to 2.03 per eV per atom. So large a change may come from a sharp peak, and is then unreliable."]}, "run_times": {"this_property": ["Our DFT code, r²SCAN single point with Bader charges (16 atoms, 320 k-points): 53 s on 16 vCPUs (AMD EPYC)."]}}